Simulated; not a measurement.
{"formula": "CsFeBP2O8(OH)", "space_group": "P2_1/c", "property": "magnetocrystalline anisotropy and orbital moments", "method": {"name": "r²SCAN with spin–orbit coupling, in the projected form, by second variation, without the spins' canting", "program": "dft", "known_error": "On insulators with first-row d³ or high-spin d⁵ ions in our tests, it missed the measured anisotropy by up to 0.35 meV per magnetic atom. On eight of those in the DFT code, second variation missed by up to 0.13 meV, which was half of that crystal's measured value, and gave the wrong sign for one with a tiny anisotropy. r²SCAN has no unique form for spins that can tilt. On 60 random magnets with small cells, in the DFT code but with older PAW data and coarser k-meshes, the spin–orbit part in its multicollinear form, which we trust less, differed from the projected form's by a median of 21%, and had the other sign for 6."}, "notes": ["These values belong to the calculated collinear order, which may well not be the real one, and another order would have others.", "The anisotropy is for 0 K, and includes the dipolar energy. We haven't tested the orbital moments against measurements.", "An element's sites are numbered as they come in the structure.", "The remaining notes are on the crystal's structure and ground state.", "In our tests on oxides, the gap in r²SCAN with a U missed measured ones by 0.5 eV on average, and was about as often too wide as too narrow.", "r²SCAN+U can choose the wrong magnetic order, or give one to a crystal that really has none."], "caution": "Some of these results are doubtful; see the notes after them.", "values": {"anisotropy_constant_MJ_per_m3": 0.033, "anisotropy_energy_meV_per_magnetic_atom": 0.04, "easy_axis": "[1 0 −0.60]", "hard_axis": "[0.78 0 1]", "direction_is_clear_of_the_known_error": false, "orbital_moments_μB": {"spins along [1 0 −0.60]": {"Fe": 0.013}, "spins along b": {"Fe": 0.013}}}, "structure": {"cell": {"a": 9.436, "b": 8.641, "c": 9.825, "beta": 103.13}, "sites": [["Cs", "4e", 0.1938, 0.1108, 0.0559], ["Fe", "4e", 0.204, 0.6562, 0.9307], ["H", "4e", 0.4043, 0.0646, 0.511], ["B", "4e", 0.3409, 0.0433, 0.6974], ["P", "4e", 0.0746, 0.569, 0.203], ["P", "4e", 0.4185, 0.7321, 0.7174], ["O", "4e", 0.0717, 0.5099, 0.8105], ["O", "4e", 0.0843, 0.6641, 0.0748], ["O", "4e", 0.1012, 0.665, 0.3374], ["O", "4e", 0.1964, 0.0592, 0.7263], ["O", "4e", 0.3183, 0.0378, 0.543], ["O", "4e", 0.3445, 0.6317, 0.8077], ["O", "4e", 0.3543, 0.7154, 0.5621], ["O", "4e", 0.4177, 0.1849, 0.7528], ["O", "4e", 0.4211, 0.5945, 0.263]], "relaxed_in": "r²SCAN+U (U = 2.5 eV on Fe)", "starting_structure": "a measured one from the Crystallography Open Database"}, "ground_state": {"method": "r²SCAN+U", "program": "dft", "energy_above_hull_meV_per_atom": 0, "magnetic_order": "antiferromagnetic"}, "notes_on_the_results": {"notes": ["In the calculated order, spins are parallel out to 5.13 Å, and opposed in all of the Fe–Fe pairs at 5.17 Å and in none at 6.07 Å. The real crystal's pattern can be another.", "Spin–orbit coupling is added to the collinear state by second variation. In r²SCAN the spin moments within atomic spheres are Fe ±3.96, O1 ±0.08, O2 ±0.08, O3 ±0.09, O6 ±0.07, O7 ±0.07 μB. This calculation leaves out the U, so its moments and gap differ from the ground state's. Without spin–orbit coupling, and on a rough k-mesh, the gap is about 2.3 eV.", "The easiest direction comes out as [1 0 −0.60]. Spins along b cost 0.040 meV per magnetic atom more, and along [0.78 0 1], the hardest, 0.057. The barrier between the first two is K = 0.0332 MJ/m³. K is less than semilocal functionals usually miss by in an insulator, so which direction is easier isn't settled.", "In meV per magnetic atom, the energy along b less that along [1 0 −0.60] is made of +0.0366 from spin–orbit coupling in second variation and +0.0038 from the dipolar fields between the atoms (without a sample's shape). Half the change in each element's spin–orbit energy is Cs −0.0014, Fe +0.0350, H +0.0000, B +0.0000, P +0.0013, O +0.0026. That splits what two elements cause together equally between them, and would add up to the first part if second order were exact.", "Orbital moments are means over a site's atoms, projected on orthogonalised (Löwdin) atomic orbitals, in second variation, and positive where parallel to the atom's spin.", "The dipolar part is summed over the spin density of the run without spin–orbit coupling. It leaves out each atom's field on itself, taking an atom to be all the points that lie nearest to it. With touching spheres as the atoms, it would be +0.0018 meV per magnetic atom, in place of +0.0038.", "In its projected form, r²SCAN sees the spin density only along the direction that is being tested, so a tilt of the spins away from that direction has no exchange field. Symmetry lets the spins cant when they lie along some of these directions. The projected form leaves out the energy of that canting, which can exceed the whole anisotropy, and reverse its sign. Second variation in the multicollinear form, which includes canting but can also give an ion a false anisotropy, above all one of spin ½, would make the whole energy along b less that along [1 0 −0.60] +0.092 meV per magnetic atom, in place of +0.040.", "The finest k-mesh has 144 points, with a smearing of 0.05 eV. The directions are compared by their free energies at that smearing. The PAW data and the cutoff, of 594 eV, are the defaults of the DFT code."]}, "run_times": {"this_property": ["r²SCAN single point (60 atoms, 18 k-points, spin-polarised): 20 s on 16 vCPUs (Intel Xeon).", "NumPy and SciPy, dipolar sum over the spin density: 31 s on 16 vCPUs (Intel Xeon).", "r²SCAN single point with force-theorem magnetic anisotropy, continued from the converged state, 3 runs (60 atoms, 18 k-points, spin-polarised): from 77 s to 11 min (144-point k-mesh for the non-self-consistent bands) on 16 vCPUs (Intel Xeon), summing to 17 min.", "Together these used 4.8 vCPU-hours."]}}